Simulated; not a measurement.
{"formula": "C18H13BrS", "space_group": "P-1", "property": "relaxed structure and formation energy", "method": {"name": "r²SCAN+rVV10", "program": "dft", "known_error": "On molecular and organic crystals with hydrogen in our tests, none with a Hubbard U, it put 14 formation energies 0.1 eV per atom below their measured enthalpies, and made volumes 5% too small, on average. Its competing phases and elements may have used any of our builds. Put on one zero, their energies agreed within 0.13 meV per atom in nine of ten, but about one magnetic run in fifty ended in another state."}, "notes": ["The hull is built from a list of measured and predicted phases of these elements, in the same method. Most of those were relaxed by a learned potential and then loosely by DFT, which in a few left the potential's cell as it was.", "The formation energy leaves out zero-point energy, which matters with so much hydrogen.", "The cohesive energy is relative to free atoms, and not to free molecules.", "An organic compound can lie far above the hull and still keep, since its bonds change only over high barriers.", "The groups are judged by their atoms' distances, and leave out bonds to metals.", "A label such as C1 counts that element's sites, in the structure's order.", "The formation energy is relative to graphite, H₂ molecules, orthorhombic S₈ and solid Br₂.", "Our list of phases has no other structure of this formula, so none was compared.", "In a crystal of molecules, the gap in r²SCAN+rVV10 was typically 35 to 45% narrower than by G₀W₀ in our tests."], "structure": {"cell": {"a": 7.189, "b": 9.185, "c": 10.725, "alpha": 78.9, "beta": 75.49, "gamma": 85.6}, "sites": [["C", "2i", 0.0275, 0.31, 0.002], ["C", "2i", 0.0305, 0.1859, 0.0987], ["C", "2i", 0.1219, 0.6652, 0.061], ["C", "2i", 0.1167, 0.9148, 0.8685], ["C", "2i", 0.1582, 0.5783, 0.6425], ["C", "2i", 0.1751, 0.7158, 0.5568], ["C", "2i", 0.207, 0.2909, 0.6532], ["C", "2i", 0.2114, 0.452, 0.5901], ["C", "2i", 0.2478, 0.7279, 0.4234], ["C", "2i", 0.2652, 0.8925, 0.9323], ["C", "2i", 0.2685, 0.7665, 0.0287], ["C", "2i", 0.2844, 0.2057, 0.5384], ["C", "2i", 0.2868, 0.4653, 0.4539], ["C", "2i", 0.3134, 0.6021, 0.3633], ["C", "2i", 0.3364, 0.3246, 0.4189], ["C", "2i", 0.4034, 0.5881, 0.2307], ["C", "2i", 0.4211, 0.3155, 0.2909], ["C", "2i", 0.4551, 0.4484, 0.1996], ["H", "2i", 0.0612, 0.2593, 0.707], ["H", "2i", 0.1052, 0.5766, 0.7466], ["H", "2i", 0.1488, 0.1673, 0.1463], ["H", "2i", 0.1426, 0.3882, 0.9749], ["H", "2i", 0.1252, 0.5673, 0.1352], ["H", "2i", 0.1137, 0.0133, 0.7947], ["H", "2i", 0.1303, 0.8162, 0.5969], ["H", "2i", 0.175, 0.1349, 0.5287], ["H", "2i", 0.2949, 0.2678, 0.725], ["H", "2i", 0.3774, 0.9732, 0.908], ["H", "2i", 0.4082, 0.1327, 0.5516], ["H", "2i", 0.4673, 0.2105, 0.2594], ["H", "2i", 0.4741, 0.558, 0.9011], ["S", "2i", 0.469, 0.7389, 0.0988], ["Br", "2i", 0.2486, 0.9267, 0.328]], "relaxed_in": "r²SCAN+rVV10", "before_relaxation": {"source": "a measured one from the Crystallography Open Database", "space_group": "P-1", "cell": {"a": 7.4, "b": 9.253, "c": 10.744, "alpha": 79.67, "beta": 77.28, "gamma": 87.54}, "sites": [["C", "2i", 0.0206, 0.3056, 0.0011], ["C", "2i", 0.0223, 0.1835, 0.0984], ["C", "2i", 0.1262, 0.6688, 0.0612], ["C", "2i", 0.1264, 0.915, 0.8725], ["C", "2i", 0.1547, 0.5816, 0.6353], ["C", "2i", 0.1734, 0.7159, 0.552], ["C", "2i", 0.2018, 0.2956, 0.6517], ["C", "2i", 0.2092, 0.4577, 0.5864], ["C", "2i", 0.2494, 0.7268, 0.421], ["C", "2i", 0.2709, 0.8906, 0.9356], ["C", "2i", 0.2729, 0.7634, 0.0303], ["C", "2i", 0.2834, 0.2117, 0.5409], ["C", "2i", 0.2875, 0.4686, 0.4529], ["C", "2i", 0.3148, 0.6012, 0.3612], ["C", "2i", 0.3376, 0.3275, 0.4176], ["C", "2i", 0.4061, 0.5873, 0.2312], ["C", "2i", 0.4224, 0.3185, 0.2936], ["C", "2i", 0.4547, 0.4471, 0.2037], ["H", "2i", 0.0726, 0.2648, 0.6923], ["H", "2i", 0.1044, 0.5766, 0.7253], ["H", "2i", 0.1206, 0.1677, 0.1433], ["H", "2i", 0.1215, 0.3723, 0.9772], ["H", "2i", 0.1249, 0.5842, 0.1262], ["H", "2i", 0.1274, 0.0001, 0.808], ["H", "2i", 0.133, 0.8026, 0.5858], ["H", "2i", 0.1905, 0.1434, 0.5305], ["H", "2i", 0.2765, 0.2784, 0.719], ["H", "2i", 0.3692, 0.9594, 0.9154], ["H", "2i", 0.3935, 0.1543, 0.559], ["H", "2i", 0.4588, 0.2261, 0.2691], ["H", "2i", 0.486, 0.5605, 0.8828], ["S", "2i", 0.4716, 0.7353, 0.1002], ["Br", "2i", 0.2539, 0.9228, 0.3227]]}}, "values": {"formation_energy_eV_per_atom": 0.029, "energy_above_hull_meV_per_atom": 165, "cohesive_energy_eV_per_atom": 5.23, "band_gap_eV": 2.64, "gap_is_direct": false, "least_direct_gap_eV": 2.71, "density_g_per_cm3": 1.69, "volume_Å3_per_atom": 10.19, "magnetic_order": "none", "covalent_groups_of_non_metals_per_formula_unit": {"C18H13BrS": 1}, "dimensions_of_bonding": 0, "is_polar": false, "nearest_neighbours_Å": {"C–H": 1.08, "C–C": 1.37, "C–S": 1.77, "C–Br": 1.91}, "neighbours": {"C1, C2, C3, C4, C5, C6, C10, C17 and C18": "1 H at 1.08 to 1.09 Å and 2 C at 1.37 to 1.41 Å (C–C–C 118 to 124°)", "C7 and C12": "2 H at 1.09 Å (106° apart) and 2 C at 1.50 to 1.55 Å (C–C–C 105°)", "C8, C13, C14 and C15": "3 C at 1.37 to 1.50 Å", "C9": "2 C at 1.38 and 1.42 Å (122° apart) and 1 Br at 1.91 Å", "C11 and C16": "2 C at 1.39 to 1.43 Å (120° apart) and 1 S at 1.77 to 1.78 Å", "H1, H2, H3, H4, H5, H6, H7, H8, H9, H10, H11, H12 and H13": "1 C at 1.08 to 1.09 Å", "S": "2 C at 1.77 and 1.78 Å (104° apart)", "Br": "1 C at 1.91 Å"}, "lowest_mixture_of_other_formulas": [{"formula": "C", "share_of_atoms": 0.47}, {"formula": "CH4", "space_group": "I-43m", "share_of_atoms": 0.379, "formation_energy_eV_per_atom": -0.258, "structure_is_from": "the Materials Project"}, {"formula": "H3SBr", "space_group": "R3m", "share_of_atoms": 0.151, "formation_energy_eV_per_atom": -0.253, "structure_is_from": "OQMD"}], "energy_above_that_mixture_meV_per_atom": 165}, "measured": ["Measured at 125 K: a = 7.400 Å, b = 9.253 Å, c = 10.744 Å, α = 79.67°, β = 77.28° and γ = 87.54° (Aschenbach et al., Dalton transactions, 2012; COD 7018097). The relaxed volume is 4.8% smaller. In the measured cell, the relaxed fractional coordinates put every atom but H within 0.10 Å of its measured place, and every H within 0.25 Å. A measured place of H is often rough, above all where it was found with X-rays, which hardly see H and put it too near the atom that it is bonded to."], "notes_on_the_results": {"notes": ["DFT reaches this structure both by itself and after a learned potential has taken the relaxation's first steps. No distortion of lower symmetry was looked for, except any that an order of spins or orbitals brings, so the crystal may be unstable against one.", "The strongest bonds, judged by their lengths, form separate C₁₈H₁₃SBr groups, and the shortest contact between those is H–H at 2.18 Å. Between atoms other than H it is C–C at 3.44 Å.", "No moments survive from a start with parallel spins.", "The band gap is indirect, from the zone-boundary point k = (0, 0, 0.5) to the zone-boundary point k = (0.5, 0, 0). The least direct gap lies at the zone-boundary point k = (0, 0, 0.5). Here k is in the reciprocal axes of the conventional cell."]}, "run_times": {"relaxation_and_ground_state": ["The learned potential PET-MAD, first guess at the structure, which DFT may not use (66 atoms): 68 s on 4 vCPUs (AMD EPYC).", "r²SCAN+rVV10 single point, 2 runs (66 atoms, 18 k-points, spin-polarised): 17 to 18 s each on 16 vCPUs (AMD EPYC).", "r²SCAN+rVV10 relaxation, 4 runs (66 atoms): from 13 s (18 k-points, 2 steps) to 43 s (18 k-points, 17 steps) on 16 vCPUs (AMD EPYC), summing to 1.9 min.", "r²SCAN+rVV10 single point with band energies, 3 runs (66 atoms, 18 k-points): from 13 s (bands at 15 k-points) to 58 s (bands at 96 k-points) on 16 vCPUs, summing to 93 s.", "Together these used 69 vCPU-minutes."]}}